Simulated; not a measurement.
{"formula": "Ag2SiS3", "space_group": "Cmc2_1", "property": "surface energy and band edges", "of": {"face": "(1 1 0)", "termination": "2 S, with Si at 0.12 Å beneath it as cut"}, "method": {"name": "r²SCAN on a slab, with HSE06 for the band edges that are marked so", "program": "dft", "known_error": "In our tests on ten faces, ionisation energies were on average 0.4 eV off in HSE06 and 0.8 in r²SCAN, and up to 1.1 and 1.7 too low (MgO), and seven faces' affinities 0.3 and 0.4 eV off on average, and up to 0.9 and 1.2; the surface energy is untested."}, "notes": ["The cut breaks 4.7 Ag–S (2.63 Å) and 4.7 Si–S (2.19 Å) bonds per nm², for the two new faces together.", "The slab is bare and stoichiometric. A learned potential (PET-OMat) chose its cut and starting positions, from which r²SCAN relaxed it, with its middle held. A reconstruction may have been missed.", "The remaining notes are on the crystal's structure and ground state.", "r²SCAN puts Cu's and Ag's filled d levels too high, so such a compound's gap is typically 0.6 to 1.1 eV too narrow, and can close."], "caution": "Some of these results are doubtful; see the notes after them.", "structure": {"cell": {"a": 11.546, "b": 7.055, "c": 6.28}, "sites": [["Ag", "8b", 0.1482, 0.1353, 0], ["Si", "4a", 0, 0.3463, 0.472], ["S", "4a", 0, 0.3707, 0.8288], ["S", "8b", 0.1537, 0.2077, 0.3953]], "relaxed_in": "r²SCAN", "starting_structure": "a calculated one from the Open Quantum Materials Database", "slab": {"atoms": 36, "thickness_A": 18.1, "surface_cell": {"a": 6.28, "b": 6.77, "gamma": 90.0}}}, "values": {"surface_energy_J_per_m2": 0.36, "ionisation_energy_eV": 5.9, "electron_affinity_eV": 4.2, "ionisation_energy_hse06_eV": 6.36, "electron_affinity_hse06_eV": 4.0, "gap_at_face_eV": 1.7, "tensile_surface_stress_averaged_over_directions_N_per_m": -0.2, "outer_atoms_move_out_from_slab_middle_A": {"S": 0.08}}, "ground_state": {"method": "r²SCAN", "program": "dft", "energy_above_hull_meV_per_atom": 12, "magnetic_order": "none"}, "notes_on_the_results": {"notes": ["Another cut of this face, which the learned potential puts about as low or lower, wasn't calculated to the end or failed a check.", "The remaining notes are on the crystal's structure and ground state.", "Another structure of this formula, one from the Materials Project in space group P2_1/c, lies 9 meV per atom below the crystal."]}, "run_times": {"this_property": ["The learned potential PET-OMat, first guess at the structure, which DFT may not use (12 atoms): 10 s on 4 vCPUs (AMD EPYC).", "The learned potential PET-OMat, screening and relaxations of candidate slabs, 3 runs (at most 128 atoms): from 66 s (1 face) to 5.3 min (12 faces) on 16 vCPUs (AMD EPYC), summing to 9.1 min.", "r²SCAN relaxation in a fixed cell, 6 runs (cell with vacuum): from 22 s (36 atoms, 9 k-points, 6 steps) to 32 s (24 atoms, 9 k-points, 9 steps) on 16 vCPUs, summing to 2.5 min.", "r²SCAN single point, 9 runs: from 15 s (12 atoms, 48 k-points) to 49 s (36 atoms, 12 k-points, cell with vacuum) on 4 vCPUs (AMD EPYC), summing to 3.8 min.", "r²SCAN single point, 2 runs (cell with vacuum): 18 s (36 atoms, 12 k-points) and 27 s (48 atoms, 8 k-points) on 16 vCPUs (AMD EPYC).", "r²SCAN single point with band energies, 2 runs (36 atoms, 12 k-points, bands at 16 k-points, cell with vacuum): 32 to 41 s each on 16 vCPUs (AMD EPYC).", "r²SCAN single point with band energies, 2 runs (12 atoms, 36 k-points, bands at 1 k-point): 10 s each on 4 vCPUs (AMD EPYC).", "HSE06 single point with band energies (12 atoms, 36 k-points, bands at 2 k-points): 20 s on 16 vCPUs (AMD EPYC).", "HSE06 single point, 2 runs (24 atoms, 4 k-points, cell with vacuum): 23 to 25 s each on 16 vCPUs (AMD EPYC).", "Together these used 4.2 vCPU-hours.", "These runs were for 4 cuts of its faces together."]}}